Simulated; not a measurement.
{"material": "Cmcm V₂B₃(010) on P6₃/mmc Lu(0001)", "family": "joints between two conductors", "design": {"substrate": "Lu", "film": "V2B3", "fit": 1}, "method": "One abrupt interface between two stoichiometric slabs in vacuum, at 0 K, with the film strained to the substrate. Indices are on the axes of each space group's standard setting. Each crystal was relaxed beforehand in r²SCAN+rVV10 in VASP. The learned potential PET-MAD ranked its faces and endings, and with D3 chose the arrangement, and but for magnetic metals and some other magnets set the film's thinning and inner displacements and each slab's far face, which DFT holds as they are. r²SCAN+rVV10 in our DFT code (PAW, 480 eV, dipole correction) relaxed up to 6 Å on each side of the interface, and the same atoms of each slab alone, for up to three pairs of endings. The values are those of the pair with the highest work of separation less the cost of its two cuts, which is the potential's less what the bare slabs gain in DFT.", "check_against_measurements": {"summary": "The works were compared with published values for 30 pairs. The 6 pairs of solid elements, whose values rest on estimated surface energies, were 0.27 J/m² off (root mean square), but the 24 of a metal on a carbide, nitride or boride, mostly measured as liquid drops and then raised by 28% (the median by which the solid metals' calculated surface energies exceed their liquids' measured surface tensions), were 1.3 J/m² too high on average, and their differences hardly beat predicting none (1.15 against 1.26 J/m²). The work functions of 41 faces, nearly all of elements, were 0.31 eV off, and 0.11 eV too low on average. Works between other compounds, and the distance, are unchecked. About a fifth of the library was added after this comparison: most of its magnets, ordered alloys and semimetals, every crystal of over 24 atoms, and those with Pr, Nd or a noble gas.", "properties": {"work of separation": {"bar": "missed, with an error in a change of 1.18 J/m², against a bar of 0.45 and 1.44 for predicting no change", "least_change_taken_as_resolved": "1.45 J/m²"}, "contact potential": {"bar": "missed, with an error in a change of 0.41 eV, against a bar of 0.30 and 0.82 for predicting no change", "least_change_taken_as_resolved": "0.45 eV"}}}, "known_limit": "Where our DFT code holds a lanthanide's 4f shell in the core, it uses pslibrary's PAW files with an added f projector. That projector was set by agreement with VASP, so a repeat in VASP isn't wholly independent.", "warnings": ["The 4f electrons of Lu are held in the core, as for a trivalent atom, by pslibrary's PAW files with an added f projector that was set by agreement with VASP.", "Nothing tests how far the two crystals would react in time, or whether this interface could be grown. Other faces, endings or oxygen contents can give very different values."], "substrate": {"formula": "Lu", "space_group": "P6_3/mmc", "lattice_lengths_A": [3.5, 3.5, 5.46], "face": "(0001)", "cells_in_the_ending": 1, "outer_planes_before_relaxing": "Lu, Lu at 2.7 Å", "bare_work_function_eV": 3.6}, "film": {"formula": "V2B3", "space_group": "Cmcm", "lattice_lengths_A": [3.02, 18.328, 2.968], "face": "(010)", "cells_in_the_ending": 1, "outer_planes_before_relaxing": "V, B at 0.7 Å, B at 1.6 Å, V at 2.5 Å", "on_the_relaxed_bare_face": "each element's outermost atom lies at a depth of 0.0 Å for V and 0.6 Å for B", "note": "The lattice lengths are the unstrained crystal's, and the bare levels the strained film's.", "bare_work_function_eV": 4.18}, "fit": "6 cells of V₂B₃(010) on 5 of Lu(0001), with [100] along [1-100], in 53.0 Å² and 145 atoms; the film is strained by +0.4% and −1.7% in the plane and +0.3% along its normal", "values": {"work_of_separation_J_per_m2": 3.73, "shortest_distance_across_A": 2.7, "contact_potential_eV": 0.58}, "standard_errors": {}, "definitions": {"work_of_separation_J_per_m2": "The energy to part the interface into two relaxed slabs, with the film still strained.", "shortest_distance_across_A": "The shortest distance between an atom of the substrate and one of the film.", "contact_potential_eV": "The film's work function less the substrate's, on the bare faces that join."}, "search": ["the learned potential PET-MAD, with D3's dispersion, relaxed 32 placings, and has a work of separation of 4.06 J/m² for this one", "Lu ends, before relaxing and in one cell of its face, in Lu, Lu at 2.7 Å", "V₂B₃ ends, before relaxing and in one cell of its face, in V, B at 0.7 Å, B at 1.6 Å, V at 2.5 Å"], "other_endings": [], "bonding": "shortest distance across 2.70 Å (B–Lu, the film's atom first); contacts within 1.17 times their covalent radii and 0.7 Å of both atoms' shortest: B–Lu 9.4 per nm² at 2.70–2.84 Å, V–Lu 35.8 per nm² at 2.75–3.44 Å", "structure": {"cell_A": [[0.0, 6.062, 0.0], [-8.75, -3.031, 0.0], [0.0, 0.0, 43.2]], "symbols": "Lu Lu Lu Lu Lu Lu Lu Lu Lu Lu Lu Lu Lu Lu Lu Lu Lu Lu Lu Lu Lu Lu Lu Lu Lu V B B V B B V B B V V B B V B B V B B V V B B V B B V B B V V B B V B B V B B V V B B V B B V B B V V B B V B B V B B V V B B V B B V B B V V B B V B B V B B V V B B V B B V B B V V B B V B B V B B V V B B V B B V B B V V B B V B B V B B V", "substrate_atoms": 25, "positions_from_the_learned_potential_A": [[-5.25, 1.0, 6.83], [-7.0, 2.02, 9.45], [-5.25, 1.01, 12.17], [-7.03, 2.02, 14.79], [-5.62, 0.88, 17.69], [-1.75, 1.0, 6.83], [-3.5, 2.02, 9.45], [-1.75, 1.01, 12.17], [-3.59, 2.07, 14.83], [-2.36, 0.88, 17.68], [-3.5, 4.03, 6.83], [-5.25, -1.01, 9.45], [-3.5, 4.04, 12.17], [-5.17, -0.96, 14.83], [-3.12, 3.91, 17.69], [-7.0, -2.03, 6.83], [-0.0, 2.02, 9.45], [-7.0, -2.02, 12.17], [-0.0, 2.01, 14.98], [-6.39, -2.15, 17.68], [-0.0, 4.03, 6.83], [-1.75, 5.05, 9.45], [0.0, 4.04, 12.17], [-1.73, 5.05, 14.79], [-8.74, 0.95, 17.74], [-5.83, 0.87, 36.37], [-7.28, -0.65, 35.86], [-5.83, 2.39, 34.89], [-7.29, 0.87, 33.97], [-5.83, 2.39, 33.15], [-7.29, -0.64, 32.29], [-5.83, 0.87, 31.43], [-7.29, 2.39, 30.56], [-5.83, 2.39, 29.62], [-7.29, 0.87, 28.95], [-5.83, 2.39, 27.3], [-7.29, 0.87, 26.64], [-5.83, 0.87, 25.7], [-7.29, 2.39, 24.83], [-5.83, 0.87, 23.98], [-7.28, 0.87, 23.12], [-5.82, -0.65, 22.28], [-7.28, 0.87, 21.4], [-5.83, 0.87, 20.44], [-7.3, -0.63, 19.87], [-5.83, 3.9, 36.37], [-7.28, 2.38, 35.86], [-5.83, -0.64, 34.89], [-7.29, -2.16, 33.97], [-5.83, -0.65, 33.15], [-7.29, 2.39, 32.29], [-5.83, 3.9, 31.43], [-7.29, -0.64, 30.56], [-5.83, -0.64, 29.62], [-7.29, -2.16, 28.95], [-5.83, -0.64, 27.3], [-7.29, -2.16, 26.64], [-5.83, 3.9, 25.7], [-7.29, -0.64, 24.83], [-5.82, 3.9, 23.98], [-7.28, -2.16, 23.12], [-5.83, 2.39, 22.28], [-7.28, -2.16, 21.4], [-5.84, 3.9, 20.44], [-7.29, 2.37, 19.87], [-8.74, 0.87, 36.37], [-1.45, 2.38, 35.86], [-8.74, 2.39, 34.89], [-1.45, 3.9, 33.97], [-8.74, 2.39, 33.15], [-1.45, 2.39, 32.29], [-8.74, 0.87, 31.43], [-1.45, 5.42, 30.56], [-8.74, 2.39, 29.62], [-1.45, 3.9, 28.95], [-8.74, 2.39, 27.3], [-1.45, 3.9, 26.64], [-8.74, 0.87, 25.7], [-1.45, 5.42, 24.83], [-8.74, 0.87, 23.98], [-1.46, 3.9, 23.12], [-8.74, -0.64, 22.29], [-1.45, 3.9, 21.4], [-8.74, 0.87, 20.45], [-1.44, 2.4, 19.87], [-8.74, -2.16, 36.37], [-1.45, 5.41, 35.86], [-8.74, -0.64, 34.89], [-1.45, 0.87, 33.97], [-8.74, -0.65, 33.15], [-1.45, 5.42, 32.29], [-8.74, -2.16, 31.43], [-1.45, 2.39, 30.56], [-8.74, -0.64, 29.62], [-1.45, 0.87, 28.95], [-8.74, -0.64, 27.3], [-1.45, 0.87, 26.64], [-8.74, -2.16, 25.7], [-1.45, 2.39, 24.83], [-8.74, -2.16, 23.98], [-1.46, 0.87, 23.12], [-8.74, 2.39, 22.29], [-1.46, 0.87, 21.4], [-8.74, -2.16, 20.49], [-1.45, 5.4, 19.87], [-2.91, 3.9, 36.37], [-4.37, 2.38, 35.86], [-2.91, -0.64, 34.89], [-4.37, 3.9, 33.97], [-2.91, -0.65, 33.15], [-4.37, 2.39, 32.29], [-2.91, 3.9, 31.43], [-4.37, -0.64, 30.56], [-2.91, -0.64, 29.62], [-4.37, 3.9, 28.95], [-2.91, -0.64, 27.3], [-4.37, 3.9, 26.64], [-2.91, 3.9, 25.7], [-4.37, -0.64, 24.83], [-2.91, 3.9, 23.98], [-4.37, 3.9, 23.11], [-2.91, 2.39, 22.28], [-4.37, 3.9, 21.38], [-2.91, 3.9, 20.44], [-4.37, 2.38, 19.82], [-2.91, 0.87, 36.37], [-4.37, -0.65, 35.86], [-2.91, 2.39, 34.89], [-4.37, 0.87, 33.97], [-2.91, 2.39, 33.15], [-4.37, -0.64, 32.29], [-2.91, 0.87, 31.43], [-4.37, 2.39, 30.56], [-2.91, 2.39, 29.62], [-4.37, 0.87, 28.95], [-2.91, 2.39, 27.3], [-4.37, 0.87, 26.64], [-2.91, 0.87, 25.7], [-4.37, 2.39, 24.83], [-2.91, 0.87, 23.98], [-4.37, 0.87, 23.11], [-2.91, -0.65, 22.28], [-4.37, 0.87, 21.38], [-2.9, 0.87, 20.44], [-4.37, -0.65, 19.82]], "relaxed_positions_A": [[-5.25, 1.0, 6.83], [-7.0, 2.02, 9.45], [-5.25, 1.01, 12.17], [-7.0, 2.02, 14.82], [-5.56, 0.91, 17.74], [-1.75, 1.0, 6.83], [-3.5, 2.02, 9.45], [-1.75, 1.01, 12.17], [-3.51, 2.03, 14.87], [-2.18, 0.9, 17.71], [-3.5, 4.03, 6.83], [-5.25, -1.01, 9.45], [-3.5, 4.04, 12.17], [-5.21, -0.99, 14.87], [-3.18, 3.94, 17.73], [-7.0, -2.03, 6.83], [-0.0, 2.02, 9.45], [-7.0, -2.02, 12.17], [0.01, 2.04, 15.0], [-6.57, -2.13, 17.71], [-0.0, 4.03, 6.83], [-1.75, 5.05, 9.45], [0.0, 4.04, 12.17], [-1.72, 5.06, 14.82], [-8.74, 1.0, 17.75], [-5.83, 0.87, 36.43], [-7.28, -0.65, 35.92], [-5.83, 2.39, 34.95], [-7.29, 0.87, 34.03], [-5.83, 2.39, 33.21], [-7.29, -0.64, 32.35], [-5.83, 0.87, 31.49], [-7.29, 2.39, 30.62], [-5.83, 2.39, 29.68], [-7.29, 0.87, 29.01], [-5.83, 2.39, 27.36], [-7.29, 0.87, 26.7], [-5.83, 0.87, 25.76], [-7.29, 2.39, 24.89], [-5.82, 0.87, 24.03], [-7.28, 0.87, 23.16], [-5.82, -0.64, 22.32], [-7.28, 0.87, 21.42], [-5.83, 0.87, 20.45], [-7.32, -0.64, 19.89], [-5.83, 3.9, 36.43], [-7.28, 2.38, 35.92], [-5.83, -0.64, 34.95], [-7.29, -2.16, 34.03], [-5.83, -0.64, 33.21], [-7.29, 2.39, 32.35], [-5.83, 3.9, 31.49], [-7.29, -0.64, 30.62], [-5.83, -0.64, 29.68], [-7.29, -2.16, 29.01], [-5.83, -0.64, 27.36], [-7.29, -2.16, 26.7], [-5.83, 3.9, 25.76], [-7.29, -0.64, 24.89], [-5.82, 3.9, 24.03], [-7.28, -2.16, 23.16], [-5.82, 2.39, 22.32], [-7.28, -2.16, 21.43], [-5.83, 3.9, 20.45], [-7.29, 2.38, 19.9], [-8.74, 0.87, 36.43], [-1.45, 2.38, 35.92], [-8.74, 2.39, 34.95], [-1.45, 3.9, 34.03], [-8.74, 2.39, 33.21], [-1.45, 2.39, 32.35], [-8.74, 0.87, 31.49], [-1.45, 5.42, 30.62], [-8.74, 2.39, 29.68], [-1.45, 3.9, 29.01], [-8.74, 2.39, 27.36], [-1.45, 3.9, 26.7], [-8.74, 0.87, 25.76], [-1.45, 5.42, 24.89], [-8.74, 0.87, 24.03], [-1.45, 3.9, 23.16], [-8.74, -0.64, 22.33], [-1.45, 3.9, 21.42], [-8.74, 0.88, 20.45], [-1.42, 2.39, 19.89], [-8.74, -2.16, 36.43], [-1.45, 5.41, 35.92], [-8.74, -0.64, 34.95], [-1.45, 0.87, 34.03], [-8.74, -0.64, 33.21], [-1.45, 5.42, 32.35], [-8.74, -2.16, 31.49], [-1.45, 2.39, 30.62], [-8.74, -0.64, 29.68], [-1.45, 0.87, 29.01], [-8.74, -0.64, 27.36], [-1.45, 0.87, 26.7], [-8.74, -2.16, 25.76], [-1.45, 2.39, 24.89], [-8.74, -2.16, 24.03], [-1.45, 0.87, 23.16], [-8.74, 2.38, 22.33], [-1.46, 0.87, 21.43], [-8.74, -2.17, 20.5], [-1.45, 5.41, 19.9], [-2.91, 3.9, 36.43], [-4.37, 2.38, 35.92], [-2.91, -0.64, 34.95], [-4.37, 3.9, 34.03], [-2.91, -0.64, 33.21], [-4.37, 2.39, 32.35], [-2.91, 3.9, 31.49], [-4.37, -0.64, 30.62], [-2.91, -0.64, 29.68], [-4.37, 3.9, 29.01], [-2.91, -0.64, 27.36], [-4.37, 3.9, 26.7], [-2.91, 3.9, 25.76], [-4.37, -0.64, 24.89], [-2.91, 3.9, 24.03], [-4.37, 3.9, 23.15], [-2.91, 2.39, 22.32], [-4.37, 3.9, 21.41], [-2.91, 3.9, 20.45], [-4.36, 2.39, 19.86], [-2.91, 0.87, 36.43], [-4.37, -0.65, 35.92], [-2.91, 2.39, 34.95], [-4.37, 0.87, 34.03], [-2.91, 2.39, 33.21], [-4.37, -0.64, 32.35], [-2.91, 0.87, 31.49], [-4.37, 2.39, 30.62], [-2.91, 2.39, 29.68], [-4.37, 0.87, 29.01], [-2.91, 2.39, 27.36], [-4.37, 0.87, 26.7], [-2.91, 0.87, 25.76], [-4.37, 2.39, 24.89], [-2.91, 0.87, 24.03], [-4.37, 0.87, 23.15], [-2.91, -0.64, 22.32], [-4.36, 0.87, 21.41], [-2.9, 0.87, 20.44], [-4.37, -0.65, 19.86]], "largest_force_eV_per_A": 0.043}, "run_times": ["structure search with the learned potential PET-MAD and D3 (145 atoms): 236 s on 16 vCPUs (AMD EPYC).", "r²SCAN+rVV10 relaxation of a slab in our DFT code, 2 runs (25 to 145 atoms): 117 to 1,375 s each on 16 vCPUs (Intel Xeon).", "r²SCAN+rVV10 single point of a slab in our DFT code, 2 runs (25 to 145 atoms): 67 to 2,523 s each on 16 vCPUs (Intel Xeon).", "r²SCAN+rVV10 relaxation of a slab in our DFT code (120 atoms): 119 s on 16 vCPUs (Intel Xeon).", "r²SCAN+rVV10 single point of a slab in our DFT code (120 atoms): 60 s on 16 vCPUs (Intel Xeon)."]}